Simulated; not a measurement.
{"subject": "Si₃Ge with Pb on 1.04% of the Si sites (3.8×10²⁰ cm⁻³)", "series": ["Dopants on 1.04% of the Si sites of Si₃Ge (3.8×10²⁰ cm⁻³)", "Pb on Si in Si₃Ge"], "host": {"name": "Si₃Ge", "space_group": "P-4m2", "conventional_vectors_ang": {"a": [0.0, -3.886, 0.0], "b": [3.886, 0.0, 0.0], "c": [0.0, 0.0, 5.493]}, "about": "Its lattice was relaxed beforehand in our DFT code, with r²SCAN. It's an ordered model of an alloy whose real crystals are usually disordered.", "conduction_edge_at": "M", "valence_edge_at": "Γ"}, "cell": {"about": "One neutral dopant in a periodic cell with the undoped lattice, so the dopants form an ordered array, all of them substitutional, with no pairs, clusters or compensating defects. It doesn't show whether so much can be dissolved, or how much of it would be active in a real sample. In particular, one neutral dopant can't form a negative DX centre by taking another's electron.", "formula": "Ge32Si95Pb", "nearest_dopants_apart_ang": 15.5, "vectors_ang": [[7.771, 7.771, 10.985], [7.771, -7.771, -10.985], [-7.771, 7.771, -10.985]]}, "structure": {"method": "r²SCAN in VASP 6.6.1 (our patched build), on a k-mesh of 3×3×3, through Γ, with our own optimiser. PBEsol first relaxed 12 starts with no symmetry in a cell of 64 atoms: the dopant on each of the 2 distinct sites, and on the best one or two, with its neighbours moved out or in, with a bond broken in either of two ways, and shaken. r²SCAN then relaxed the lowest few there, each with the symmetry that it nearly had, and the best once more with no symmetry and a bond stretched. The lowest, and up to three others that might be lower at this concentration, were then relaxed in this cell. A form with less symmetry is taken only if it's lower by about 0.03 eV. In r²SCAN, a dopant whose valence differs from the replaced atom's began with a moment, and unless one is given lost it, or was lower without it. A hybrid's own relaxation, which wasn't run, might trap a carrier that this leaves free.", "site": "Si 2g, beside 2 Si and 2 Ge", "point_group": "mm2", "keeps_the_site's_symmetry": true, "dopant's_move_ang": 0.0, "bonds_ang": ["Si 2.575", "Si 2.575", "Ge 2.609", "Ge 2.609"], "the_replaced_atom's_bonds_ang": ["Si 2.362", "Si 2.362", "Ge 2.396", "Ge 2.396"], "atoms_near_the_dopant_ang": ["Pb 0.000 0.000 0.000", "Si 2.120 0.000 1.461", "Si -2.120 0.000 1.461", "Ge 0.000 -2.113 -1.531", "Ge 0.000 2.112 -1.531", "Si 1.969 -1.962 2.718", "Si -1.969 1.962 2.718", "Si 1.969 1.962 2.718", "Si -1.969 -1.962 2.718", "Si 0.000 3.925 -0.004", "Si 0.000 -3.925 -0.004", "Si 3.937 0.000 -0.001", "Si -3.937 0.000 -0.001", "Si -1.967 1.965 -2.841", "Si 1.967 -1.965 -2.841", "Si 1.967 1.965 -2.841", "Si -1.967 -1.965 -2.841"], "other_forms": [{"energy_over_it_eV": 0.12, "site": "Si 1c, beside 4 Si", "point_group": "-42m", "keeps_the_site's_symmetry": true, "dopant's_move_ang": 0.0, "bonds_ang": ["Si 2.572", "Si 2.572", "Si 2.572", "Si 2.572"]}], "notes": ["Another site or form lies close, and the other methods might prefer it."]}, "lattice_strain": {"method": "r²SCAN in VASP 6.6.1 (our patched build): the doped cell's stress, less the undoped cell's and corrected for the plane waves' cutoff and the forces left on its atoms, over the host's stiffness. This is the strain that would free the cell, to first order, averaged over the dopant's orientations. It includes the free carriers' own effect. The bands below are at the undoped lattice, and the gap's further change is the undoped host's under this strain, in r²SCAN.", "known_error": "Against measured lattices, for 17 dopants in Si, Ge, diamond, GaAs, GaSb and two oxides, the median error in the strain over the dopants' density was 0.25 Å³, or 9%, with every sign right, which passed our check. In those oxides, Nb's in SrTiO₃ was 1% too large, and Sn's in In₂O₃ 37% too small. It has no layered host.", "mean_linear_strain_percent": 0.192, "by_axis_percent": {"across c": 0.191, "along c": 0.192}, "linear_strain_over_the_dopants'_density_ang3": 5.09, "gap's_further_change_eV": 0.011}, "bands": {"method": "Each method is a self-consistent run in VASP 6.6.1 (our patched build) on the structure above, with a Gaussian smearing of 0.08 eV and no spin–orbit coupling. Our own script unfolds its orbitals by projecting them on the host's Bloch states. A doped cell's band edge is where most of the weight of the host's edge state has gone, so the dopant's own states may lie in the gap beyond it. Where the dopant splits degenerate states, an edge or valley is the mean of those that fold onto one k-point of the cell. Changes are from the same cell with no dopant, and an edge's own shift is against the mean potential at the cores of the host's atoms beyond the dopant's neighbours. A share on an atom is that of the weight within all the atoms' spheres. Carriers count as free where over half of their orbital (or 35%, if that gives a whole number of them) lies on the host's few states nearest the edge, or nearly all on its nearest dozen, and the edge itself holds some. Two filled orbitals that share one such state evenly count as one. The plane waves reach 330 eV, with the PAW files Ge_GW, Pb_d_GW and Si_GW. HSE06 takes Pb_d for the dopant. The array folds host states near the conduction edge onto each other, and the dopant's self-consistent potential mixes them. The scattering potential is the root-mean-square matrix element between those that first become nearly level, about 0.21 eV from the edge and 0.57 Å⁻¹ apart, times the cell's volume. Where a second band is nearly level at the same wavevector, the mean includes the element with it too, which may be zero by symmetry. In the Born approximation the rate of scattering between them goes as its square. It isn't a mobility, and says nothing of scattering between other states. It's left out where the dopant mixes them strongly with further levels.", "known_error": "For 11 isovalent dopants in tetrahedral hosts and In₂O₃, HSE06's change of gap, with the lattice free, always had the measured sign, and a median error of 0.02 eV, or 18% (15 to 34% in the meta-GGAs). It missed our check on the differences between one host's dopants. In our tests on F in ZnO and Al in Si, a cutoff of 620 eV with finer grids moved the meta-GGAs' change of gap, Fermi level and mass by at most 1%. For Al in 54 atoms of Si, a finer k-mesh moved HSE06's by 3%, 1% and under 1%. The array's shape matters. For 147 dopants in two shapes of cell, scaled to one concentration, r²SCAN's change of gap differed by a median of 0.012 eV (28% of it), and for one in ten by over 0.04 eV, or more than its own size.", "HSE06, a screened hybrid": {"k_mesh": "2×2×2, shifted off Γ", "spin": "It was run without spin.", "outcome": "It gives no free carriers.", "undoped_gap_eV": 0.905, "gap_change_eV": -0.038, "conduction_edge": {"shift_eV": 0.002, "weight_kept_percent": 99, "on_the_dopant_percent": 0.5}, "valence_edge": {"shift_eV": 0.04, "weight_kept_percent": 96, "on_the_dopant_percent": 3.0}, "gap_between_the_cell's_filled_and_empty_bands_at_the_k_points_run_eV": 0.859, "next_valleys": [{"band": "conduction", "at": "0.33 of the way from Γ to Z", "from_the_edge_when_undoped_eV": 0.18, "change_eV": -0.003}], "conduction_band_at_the_level_that_one_electron_for_each_dopant_would_reach": {"slope_over_the_undoped_band's": 0.99, "at_each_pair_of_k_points": [1.0, 0.99], "with_only_the_seven_nearest_put_down_to_the_array": 0.99, "with_the_array's_own_slowing": 0.99, "weight_kept_percent": 98, "on_the_dopant_percent": 0.7, "mostly_in_its_shell": "s", "on_the_replaced_atom_when_undoped_percent": 0.7}, "scattering_potential_for_electrons_eV_ang3": 35.0}, "r²SCAN, a meta-GGA": {"k_mesh": "4×4×4, shifted off Γ", "spin": "It was run without spin.", "outcome": "It gives no free carriers.", "undoped_gap_eV": 0.553, "gap_change_eV": -0.033, "conduction_edge": {"shift_eV": 0.003, "weight_kept_percent": 99, "on_the_dopant_percent": 0.5}, "valence_edge": {"shift_eV": 0.037, "weight_kept_percent": 96, "on_the_dopant_percent": 2.8}, "gap_between_the_cell's_filled_and_empty_bands_at_the_k_points_run_eV": 0.512, "next_valleys": [{"band": "conduction", "at": "0.33 of the way from Γ to Z", "from_the_edge_when_undoped_eV": 0.189, "change_eV": -0.003}], "conduction_band_at_the_level_that_one_electron_for_each_dopant_would_reach": {"slope_over_the_undoped_band's": 0.99, "at_each_pair_of_k_points": [1.0, 0.99], "with_only_the_seven_nearest_put_down_to_the_array": 0.99, "with_the_array's_own_slowing": 0.99, "weight_kept_percent": 98, "on_the_dopant_percent": 0.7, "mostly_in_its_shell": "s", "on_the_replaced_atom_when_undoped_percent": 0.7}, "scattering_potential_for_electrons_eV_ang3": 38.0}, "TASK, a meta-GGA made for band gaps": {"k_mesh": "4×4×4, shifted off Γ", "spin": "It was run without spin.", "outcome": "It gives no free carriers.", "undoped_gap_eV": 0.757, "gap_change_eV": -0.034, "conduction_edge": {"shift_eV": 0.004, "weight_kept_percent": 99, "on_the_dopant_percent": 0.5}, "valence_edge": {"shift_eV": 0.039, "weight_kept_percent": 96, "on_the_dopant_percent": 2.8}, "gap_between_the_cell's_filled_and_empty_bands_at_the_k_points_run_eV": 0.714, "next_valleys": [{"band": "conduction", "at": "0.33 of the way from Γ to Z", "from_the_edge_when_undoped_eV": 0.254, "change_eV": -0.005}], "conduction_band_at_the_level_that_one_electron_for_each_dopant_would_reach": {"slope_over_the_undoped_band's": 0.99, "at_each_pair_of_k_points": [0.99, 0.99], "with_only_the_seven_nearest_put_down_to_the_array": 0.99, "with_the_array's_own_slowing": 0.98, "weight_kept_percent": 98, "on_the_dopant_percent": 0.7, "mostly_in_its_shell": "s", "on_the_replaced_atom_when_undoped_percent": 0.7}, "scattering_potential_for_electrons_eV_ang3": 51.0}, "LAK, a meta-GGA made for gaps and bonding": {"k_mesh": "4×4×4, shifted off Γ", "spin": "It was run without spin.", "outcome": "It gives no free carriers.", "undoped_gap_eV": 0.928, "gap_change_eV": -0.045, "conduction_edge": {"shift_eV": 0.002, "weight_kept_percent": 99, "on_the_dopant_percent": 0.5}, "valence_edge": {"shift_eV": 0.047, "weight_kept_percent": 95, "on_the_dopant_percent": 3.4}, "gap_between_the_cell's_filled_and_empty_bands_at_the_k_points_run_eV": 0.872, "next_valleys": [{"band": "conduction", "at": "0.33 of the way from Γ to Z", "from_the_edge_when_undoped_eV": 0.156, "change_eV": -0.003}], "conduction_band_at_the_level_that_one_electron_for_each_dopant_would_reach": {"slope_over_the_undoped_band's": 0.99, "at_each_pair_of_k_points": [1.0, 0.99], "with_only_the_seven_nearest_put_down_to_the_array": 0.99, "with_the_array's_own_slowing": 0.99, "weight_kept_percent": 98, "on_the_dopant_percent": 0.7, "mostly_in_its_shell": "s", "on_the_replaced_atom_when_undoped_percent": 0.7}, "scattering_potential_for_electrons_eV_ang3": 39.0}, "agreement": "The methods agree on the number of free carriers. At the undoped lattice the gap narrows in HSE06, r²SCAN, TASK and LAK."}, "run_times": ["PBEsol relaxation of a doped cell in VASP, 12 runs (64 atoms): 166 to 400 s each on 8 vCPUs (AMD EPYC, Intel Xeon).", "r²SCAN relaxation of a doped cell in VASP, 2 runs (64 atoms): 367 to 452 s each on 16 vCPUs (AMD EPYC).", "r²SCAN relaxation of a doped cell in VASP, 3 runs (64 to 128 atoms): 667 to 1,304 s each on 32 vCPUs (AMD EPYC, Intel Xeon).", "r²SCAN stress of the doped cell in VASP (128 atoms): 2,763 s on 32 vCPUs (AMD EPYC).", "r²SCAN stress of the undoped cell in VASP (128 atoms): 2,917 s on 32 vCPUs (AMD EPYC).", "r²SCAN bands of the doped cell in VASP (128 atoms): 2,325 s on 32 vCPUs (AMD EPYC).", "r²SCAN bands of the undoped cell in VASP (128 atoms): 1,447 s on 32 vCPUs (AMD EPYC).", "TASK bands of the doped cell in VASP (128 atoms): 1,350 s on 32 vCPUs (AMD EPYC).", "TASK bands of the undoped cell in VASP (128 atoms): 2,123 s on 32 vCPUs (AMD EPYC).", "LAK bands of the doped cell in VASP (128 atoms): 2,974 s on 32 vCPUs (Intel Xeon).", "LAK bands of the undoped cell in VASP (128 atoms): 1,514 s on 32 vCPUs (AMD EPYC).", "HSE06 bands of the doped cell in VASP (128 atoms): 12,324 s on 32 vCPUs (Intel Xeon).", "HSE06 bands of the undoped cell in VASP (128 atoms): 10,335 s on 32 vCPUs (AMD EPYC)."]}